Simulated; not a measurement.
{"formula": "CoFe2O4", "space_group": "Imma", "property": "the thermal expansion, the Grüneisen parameter, and the volume and bulk modulus when warm", "method": {"name": "quasi-harmonic phonons, starting from the crystal as relaxed in r²SCAN+U (U = 2.3 eV on Co and 2.5 eV on Fe)", "program": "The DFT code; the learned potential PET-OMat", "settings": {"functional": "r2SCAN+U", "axes": false}, "run_in": "r²SCAN+U", "by_quantity": ["bulk modulus: r²SCAN+U, Reuss's bound at 300 K", "Grüneisen parameter: r²SCAN+U, quasi-harmonic to first order, at 300 K", "heat capacity: r²SCAN+U, quasi-harmonic to first order, at constant pressure, with the electrons' part, if any, at 300 K", "linear thermal expansion: r²SCAN+U, quasi-harmonic to first order, at 300 K; a mean over directions", "mean linear thermal expansion: r²SCAN+U, quasi-harmonic to first order; a mean over directions"], "in_general": "Phonons at a few wavevectors are calculated with the crystal pulled and pushed, after relaxing it in the chosen functional. Grüneisen's relation gives the expansion, at the volume of 0 K. Further anharmonicity and magnetic disorder are left out. For 50 simple crystals at 300 K, PBEsol and r²SCAN were typically 5–10% off measurement, and one time in ten a quarter off (Adachi, 2009; Corruccini and Gniewek, 1961; others). The DFT code gives the forces and stresses. Our own scripts take the compliance and the phonons by finite differences, and sum over the modes. Learned potentials, on structures that they relaxed, usually guide the choice of wavevectors and swelling.", "caveats": ["Learned potentials only chose its wavevectors and screened its stability.", "This first-order formula was chosen here over the full quasi-harmonic one because it matched measured expansions better, and this crystal may have been among those compared.", "The real crystal is a cubic spinel that is mostly inverse, with Co and Fe mixed on the octahedral sites. This is an ordered model of the wholly inverse one, in Imma, whose a and b axes lie at 45° to the cube's."]}, "caution": "Some of these results are doubtful; see the notes after them.", "values": {"mean_linear_thermal_expansion_at_300_K_by_r²SCAN+U_in_10⁻⁶/K": 5.8, "mean_linear_thermal_expansion_from_300_to_1000_K_by_r²SCAN+U_in_10⁻⁶/K": 7.3, "mean_Grüneisen_parameter_at_300_K_by_r²SCAN+U": 1.08, "thermal_pressure_coefficient_at_300_K_by_r²SCAN+U_in_MPa/K": 3.29, "Reuss_bulk_modulus_at_300_K_by_r²SCAN+U_in_GPa": "186.8 (and 193.2 at 0 K without vibrations)", "heat_capacity_at_constant_pressure_at_300_K_by_r²SCAN+U_in_J/(K·mol_of_atoms)": 19.6, "volume_at_300_K_with_vibrations_by_r²SCAN+U_in_Å³_per_atom": "10.68 (and 10.58 without them)", "mean_linear_thermal_expansion_at_300_K_in_the_full_quasi-harmonic_approximation_by_r²SCAN+U_in_10⁻⁶/K": 5.9, "share_of_the_positive_part_of_the_expansion_at_300_K_that_modes_with_a_negative_Grüneisen_parameter_cancel_by_r²SCAN+U_in_%": 0}, "structure": {"cell": {"a": 5.953, "b": 5.903, "c": 8.431}, "sites": [["Co", "4a", 0, 0, 0], ["Fe", "4c", 0.25, 0.25, 0.25], ["Fe", "4e", 0, 0.25, 0.6197], ["O", "8h", 0, 0.0147, 0.2503], ["O", "8i", 0.2435, 0.25, 0.0112]], "relaxed_in": "r²SCAN+U (U = 2.3 eV on Co and 2.5 eV on Fe)", "starting_structure": "a guess, made by putting its elements into the structure of NiFe2O4 from the Materials Project"}, "notes_on_the_results": {"notes": ["Thermal expansion, quasi-harmonic to first order, in the DFT code with r²SCAN+U. The phonons are frozen waves at 2 special wavevectors, in supercells of up to 28 atoms, with the crystal pulled and pushed by up to 0.8%. As a check, a set that samples the zone more coarsely (one special wavevector, in a supercell of 28 atoms) gives a mean coefficient of 5.1 × 10⁻⁶/K and a mean Grüneisen parameter of 0.95. Both sets were chosen by the learned potential PET-OMat, which gives 7.6 × 10⁻⁶/K for the mean coefficient, on a structure that the potential relaxed and DFT didn't.", "At 300 K the mean linear coefficient is 5.8 × 10⁻⁶/K. The mean coefficient is 4.2 at 200 K, 6.6 at 400 K, 7.1 at 500 K, 7.5 at 700 K, 7.8 at 1000 K and 7.9 at 1300 K, and averages 7.3 from 300 to 1000 K. The modes and the stiffness are kept as at 0 K, so a real crystal's coefficient usually rises further when hot. At 100 K these wavevectors give 1.4, which may be far off, since they stand poorly for the lowest modes.", "At 300 K the coefficient is the mean Grüneisen parameter, 1.08, times the heat capacity, 3.03 J/(K cm³), over three times the bulk modulus, 188.5 GPa by Reuss's bound, all at the volume that zero-point motion gives at 0 K. The first two multiply to the thermal pressure coefficient, by which the pressure rises at fixed volume: 3.29 MPa/K. The full quasi-harmonic approximation, which lets the crystal soften as it swells and here, as a simplification, takes each frequency as a straight line in the strain, gives 5.9 × 10⁻⁶/K, and in insulators tends to overshoot.", "The lowest third of the modes, at 177 cm⁻¹ on average and with 54% of their kinetic energy on Fe, have a Grüneisen parameter of 0.54, and add 1.2 × 10⁻⁶/K to the mean coefficient. For the middle third (333 cm⁻¹, 67% on O) those are 1.36 and 2.5, and for the highest (538 cm⁻¹, 90% on O) 1.57 and 2.1. In the coarser set of wavevectors the parameters differ from these by up to 0.25, and the frequencies by up to 1%. Modes with a negative Grüneisen parameter cancel under 1% of what the rest adds. In the coarser set that share is 12%.", "Zero-point motion changes the static crystal's volume by +0.71%, and warming to 300 K by a further +0.25%, which makes 10.68 Å³ per atom. That takes the bulk modulus from the static crystal's 193.2 GPa to 186.8. The heat capacity at 300 K is 19.5 J/(K·mol of atoms) at constant volume, and 19.6 at constant pressure.", "The calculated modes' frequencies follow, in cm⁻¹ at the volume of 0 K, with each one's Grüneisen parameter under an even pressure in brackets. At q = (1/2, 0, 1/2), which stands for 50.0% of the zone: 103 (−0.16), 109 (0.06), 116 (0.32), 119 (0.48), 134 (0.24), 168 (0.14), 171 (0.39), 184 (0.15), 204 (0.85), 208 (1.13), 229 (0.52), 244 (1.02), 250 (0.96), 270 (1.25), 275 (1.07), 277 (0.98), 287 (1.51), 300 (1.48), 301 (0.62), 327 (1.20), 329 (1.38), 338 (1.76), 352 (1.94), 354 (1.57), 371 (1.54), 375 (1.58), 383 (1.04), 383 (1.30), 426 (1.39), 446 (1.31), 451 (1.10), 456 (1.44), 458 (1.03), 502 (1.15), 521 (2.58), 533 (2.22), 554 (2.24), 558 (1.87), 621 (1.65), 642 (1.46), 675 (1.42), 678 (1.44). At q = (0, 1/2, 1/2), which stands for 50.0% of the zone: 98 (0.16), 99 (−0.01), 128 (0.32), 129 (0.21), 140 (0.29), 158 (0.21), 173 (0.85), 174 (0.78), 190 (0.48), 199 (0.53), 231 (0.74), 232 (1.14), 248 (1.18), 249 (1.33), 263 (1.18), 290 (1.23), 300 (1.19), 317 (1.68), 320 (1.22), 322 (1.12), 337 (1.35), 341 (1.34), 347 (1.53), 357 (1.76), 359 (1.64), 363 (1.47), 369 (1.21), 379 (1.33), 439 (1.34), 454 (1.00), 454 (0.97), 463 (1.33), 470 (1.33), 472 (1.41), 527 (2.46), 554 (2.18), 557 (2.04), 586 (1.71), 596 (1.86), 619 (1.58), 676 (1.39), 684 (1.44). Here q is in the reciprocal axes of the conventional cell.", "In DFT the crystal is stable at the wavevectors that were calculated, near the volume that zero-point motion gives it, and hasn't been tested elsewhere. It is stable throughout the zone in the learned potential PET-OMat, on a structure that the potential relaxed and DFT didn't. Left out are defects, melting and other changes of phase, and any anharmonicity beyond the modes' shift with strain. The spins keep their order at 0 K, so what its loss does to the volume, which makes Invar and other magnets shrink, is left out too."], "on_the_method": {"caveats": ["The modes and the stiffness are kept as at 0 K, so a real crystal's coefficient usually rises further when hot. At 100 K these wavevectors give 1.4, which may be far off, since they stand poorly for the lowest modes."]}}, "run_times": {"this_calculation": ["The learned potential PET-OMat, relaxation, and quasi-harmonic phonons in supercells (14-atom unit cell): 65 s on 4 vCPUs (Intel Xeon).", "r²SCAN+U single point, 20 runs (14 atoms, 144 k-points, spin-polarised): 16 to 44 s each on 4 vCPUs, summing to 9.5 min.", "r²SCAN+U single point, 70 runs (28 atoms, spin-polarised): from 54 s (72 k-points) to 5.3 min (96 k-points) on 16 vCPUs, summing to 2.7 h.", "Together these used 44 vCPU-hours."]}}